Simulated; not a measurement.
{"formula": "SrWO4", "space_group": "I4_1/a", "property": "point defect", "of": {"defect": "La on Sr's site"}, "method": {"name": "r²SCAN supercell at one k-point, searched from several starting structures in PBEsol, corrected for its size, and set against HSE06's band edges", "program": "VASP 6.6.1, with our DFT code for the band edges and the permittivity, and pydefect 0.10.1 for the correction", "known_error": "Twenty donors' levels were 0.15 eV from measured ones on average, but the seven deeper than 0.1 eV were 0.4 off and the worst 1.4; formation energies were 0.5 eV off for Schottky and Frenkel pairs, nearly all in halides, and a like calculation of neutral oxygen vacancies was 0.8 eV off."}, "notes": ["Charges from +1 to −1 were calculated, in a supercell of 60 atoms whose images lie 10.5 Å apart. There, at one k-point, VASP relaxed nine defect structures with PBEsol, and then, with r²SCAN, the best at each charge that the defect held. A relaxation stops, often at its first step in the second functional, once it is predicted to gain under 4 meV more in the first or 8 meV in the second, and that gain is counted. One that runs out of steps may have up to 50 meV left. The size correction (after Kumagai and Oba) uses a static permittivity of 7.6 to 9.2 by axis.", "Where La has a partly filled d or f shell, its levels are less sure, since r²SCAN misplaces such a shell.", "Only the nearest neighbours are listed, so longer bonds may be left out. In such a compound of W, HSE06's gap may be too wide as well as too narrow, and the levels' depths err with it. The edges' error also passes into the formation energies of charged states, and of those with a shallow or localised carrier.", "The remaining notes are on the crystal's structure and ground state.", "In a wide-gap oxide of Ti, V, Nb, Ta, Mo or W, the gap in r²SCAN is typically 0 to 15% below the measured edge of absorption, by our tests."], "structure": {"origin_choice": 2, "cell": {"a": 5.431, "c": 11.936}, "sites": [["Sr", "4a", 0, 0.25, 0.125], ["W", "4b", 0, 0.25, 0.625], ["O", "16f", 0.1411, 0.015, 0.7076]], "relaxed_in": "r²SCAN", "starting_structure": "a calculated one from the Materials Project"}, "values": {"host_band_gap_eV": 6.05, "stable_charges": [1, 0], "further_charges_may_be_stable": true, "transition_levels": [{"charges": "+1/0", "above_valence_band_eV": 4.65, "below_conduction_band_eV": 1.39, "kind": "electron localised at the defect"}], "formation_energy_with_fermi_level_at_valence_band_top_eV": {"+1": -4.15, "0": 0.5}, "formation_energy_with_fermi_level_in_mid_gap_eV": -1.13, "growth_for_these_energies": {"favours_the_defect": "most", "chemical_potentials_from_elements_at_0_K_eV": {"La": -4.78, "Sr": -4.07}, "in_equilibrium_with": ["elemental W", "solid La₂W₂O₉ from the Materials Project", "solid La₂WO₆ from the Materials Project"]}, "unpaired_electrons": {"+1": 0, "0": 1}, "capture_of_a_carrier": {"charge_before": 0, "captures": "hole", "zero_phonon_line_eV": 4.65, "relaxation_energy_eV": 1.04, "mean_phonon_energy_meV": 82, "huang_rhys_factor": 12.7, "classical_barrier_to_nonradiative_capture_eV": 3.15, "emission_peak_if_radiative_eV": 3.62, "emission_width_at_300_K_eV": 0.72}}, "ground_state": {"method": "r²SCAN", "program": "our DFT code", "energy_above_hull_meV_per_atom": 0, "magnetic_order": "none"}, "notes_on_the_results": {"notes": ["Aligned by the mean electrostatic potential, HSE06's valence-band top lies 0.72 eV below r²SCAN's, and its conduction-band bottom 0.44 eV above r²SCAN's, whose gap is 4.89 eV with the supercell's settings. These values leave out spin–orbit coupling, which narrows the ground state's gap by 0.05 eV. Unless it is said below, a deep level stays put while those edges move, so its depth changes by that edge's shift.", "At the level (+1/0) the electron is localised on a single W (one with 4 O neighbours). Its energy is taken from the orbital that it fills, in the distorted cell with that orbital empty, since r²SCAN would spread it out, and moves with the conduction-band bottom from r²SCAN to HSE06. It isn't known whether the defect can turn negative, since no starting structure put a second electron into the first one's distortion.", "At a charge of +1, it has 8 O at 2.50 to 2.53 Å, where Sr had 8 O at 2.58 to 2.62 Å. At a charge of 0 the defect has the localised electron. 69% of its orbital is on one W, with 20% in all on three O nearby. The W's 4 bonds to O, of 1.78 to 1.81 Å, lengthen by 0.06 Å.", "At a charge of 0 the defect can capture a hole from the valence-band top, which frees 4.65 eV. The atoms then move, by 2.0 amu^½ Å in mass-weighted distance, and give 1.04 eV to phonons, so the emission peaks at 3.62 eV. Of that relaxation, 0.31 eV is the correction for the cell's size, mostly for the ions' polarisation beyond it. The motion and its forces are only those within the cell. By the forces that set off that motion, the phonons' mean energy is 82 meV, and so the Huang–Rhys factor is 13. That makes the band 0.69 eV wide at half its height in the cold, and 0.72 eV at 300 K. The two states' parabolas cross 3.1 eV up, which is the classical barrier to capture without light. Any error in HSE06's gap passes into these energies. Stiff modes rule the phonons' mean energy, so the Huang–Rhys factor is a lower bound. The hole is taken from its band's edge, though by this method it first traps itself in this crystal, by 0.54 eV, which would lower the zero-phonon line by as much. In our tests in GaN, this method's emission peaks were 0.15 to 0.9 eV too low.", "By this method an electron also traps itself in the perfect crystal, by 0.86 eV, so no more than the rest of its depth binds it to the defect.", "O₂ is taken as no richer than at 1000 K and 1 bar, and all else is at 0 K. With the Fermi level less than 4.15 eV above the valence-band top its energy is below zero, so it would form until it had pushed the Fermi level back."]}, "run_times": {"this_property": ["Our DFT code, r²SCAN single point (12 atoms, 75 k-points): 4 s on 4 vCPUs (AMD EPYC).", "Our DFT code, HSE06 single point with band energies (12 atoms, 32 k-points, bands at 1 k-point): 25 s on 16 vCPUs (AMD EPYC).", "Our DFT code, r²SCAN single point with band energies (12 atoms, 128 k-points, bands at 4 k-points): 10 s on 4 vCPUs (Intel Xeon).", "Our DFT code, r²SCAN DFPT Γ-point phonons, permittivity and Born charges with their ground state (12 atoms, 75 k-points): 3.2 min on 16 vCPUs (AMD EPYC).", "pydefect, finite-size charge corrections, 17 runs: 2 s each on 4 vCPUs (AMD EPYC), summing to 34 s.", "Its runs, timed or not, include those on the perfect crystal, and any on an element, but not those behind its hull of competing phases."]}}